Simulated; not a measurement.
{"formula": "Ca6As2PBr3", "space_group": "C2/m", "property": "effective masses", "method": {"name": "r²SCAN+rVV10 without spin–orbit coupling or phonons, as the bare bands' conductivity masses, averaged over each edge's carriers at 300 K", "program": "The DFT code and BoltzTraP2 26.3.1", "known_error": "In our tests against HSE06 with spin–orbit coupling, r²SCAN's mean masses were 8% off for the electrons of 12 semiconductors and 13% off for the holes of nine, which were mostly too light."}, "notes": ["A carrier's mass is the harmonic mean over directions.", "The distance to the next band is the least at one k-point, among the states within 0.1 eV of the edge.", "Coordinates of k are in the reciprocal axes of the conventional cell.", "The remaining notes are on the crystal's structure and ground state.", "The gap in r²SCAN+rVV10 is typically 20 to 30% too narrow, by our tests."], "structure": {"cell": {"a": 7.383, "b": 12.788, "c": 7.391, "beta": 109.43}, "sites": [["Ca", "4i", 0.259, 0, 0.7918], ["Ca", "8j", 0.2336, 0.1641, 0.2085], ["As", "4g", 0, 0.3332, 0], ["P", "2a", 0, 0, 0], ["Br", "2d", 0, 0.5, 0.5], ["Br", "4h", 0, 0.1657, 0.5]], "relaxed_in": "r²SCAN+rVV10", "starting_structure": "a calculated one from the Alexandria database"}, "values": {"electron_mass_mₑ": 0.47, "electron_masses_by_direction_mₑ": {"at 3° from a": 0.45, "along b": 0.46, "at 3° from the normal to the ab plane": 0.49}, "electron_density_of_states_mass_mₑ": 1.1, "effective_density_of_conduction_states_at_300_K_per_cm3": 3.1e+19, "conduction_bottom_at": "zone-boundary point k = (0.5, 0.5, −0.5)", "distance_to_the_next_conduction_band_eV": 0.51, "hole_mass_mₑ": 1.9, "hole_masses_by_direction_mₑ": {"along b": 1.6, "along a": 1.6, "normal to the ab plane": 3.1}, "hole_density_of_states_mass_mₑ": 2.8, "effective_density_of_valence_states_at_300_K_per_cm3": 1.2e+20, "valence_top_at": "Γ", "distance_to_the_next_valence_band_eV": 0.0}, "ground_state": {"method": "r²SCAN+rVV10", "program": "dft", "energy_above_hull_meV_per_atom": 7, "magnetic_order": "none"}, "notes_on_the_results": {"notes": ["Two bands meet at the valence top, to within 5 meV."]}, "run_times": {"this_property": ["r²SCAN+rVV10 single point with band energies, 6 runs (12 atoms, 3×3×3 k-mesh): from 9 s (bands at 55 k-points) to 35 s (bands at 320 k-points) on 16 vCPUs (Intel Xeon), summing to 2.0 min.", "BoltzTraP2, band interpolation and Boltzmann transport (12 atoms, 5 bands, 666 irreducible k-points): 31 s on 4 vCPUs (AMD EPYC).", "Together these used 34 vCPU-minutes."]}}